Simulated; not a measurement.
{"formula": "MgMoN2", "space_group": "P6_3/mmc", "property": "phonon-limited carrier mobility", "of": {"carriers": "electrons"}, "method": {"name": "Iterated Boltzmann equation with all phonons and electron–phonon matrix elements in PBEsol at the structure given, dipoles and quadrupoles included, on bands that our own script fitted to HSE06's, with spin–orbit coupling in the bands but not in the permittivities", "program": "ABINIT 10.8.3, and our DFT code for HSE06's bands", "known_error": "It leaves out defects, dopants and two-phonon scattering, and in our tests on ten mobilities it gave 0.7 to 3.2 times the measured value, and typically 1.7 times."}, "notes": ["Values without an axis are means over directions.", "The acoustic phonons' share is that of the resistivity's mean over directions, on the coarser mesh of wavevectors."], "structure": {"cell": {"a": 2.909, "c": 10.527}, "sites": [["Mg", "2a", 0, 0, 0], ["Mo", "2c", "1/3", "2/3", 0.25], ["N", "4f", "1/3", "2/3", 0.6275]], "relaxed_in": "r²SCAN", "starting_structure": "a measured one from the Crystallography Open Database"}, "values": {"drift_mobility_300K_cm2_per_V_s": 170, "drift_mobility_by_axis_300K_cm2_per_V_s": {"a": 260, "c": 0.056}, "weighted_mobility_300K_cm2_per_V_s": 790, "diffusion_coefficient_300K_cm2_per_s": 4.4, "momentum_relaxation_time_300K_fs": 54, "acoustic_branches_share_of_resistance_to_nearest_5_percent": 5, "conductivity_mass_300K_in_electron_masses": 0.55, "density_of_states_mass_of_all_valleys_300K_in_electron_masses": 2.8, "effective_density_of_states_300K_1e19_per_cm3": 12, "modelled_seebeck_coefficient_at_1e18_per_cm3_300K_microvolt_per_K": -540, "modelled_highest_power_factor_300K_microwatt_per_cm_K2": 55, "electronic_permittivity": 10.6, "static_permittivity": 14.7, "highest_phonon_energy_meV": 96}, "ground_state": {"method": "r²SCAN", "program": "our DFT code", "energy_above_hull_meV_per_atom": 0, "magnetic_order": "none"}, "notes_on_the_results": {"notes": ["The electrons lie in valleys at K. The band's next minimum is 0.39 eV further from the gap, in valleys near k = (0.15, 0.15, 0) in the cell's reciprocal vectors. The band nearest the gap holds 62% of the electrons, and the next bands hold the rest. The valleys' places and number are PBEsol's.", "Along the carriers' heaviest direction the conductivity mass is over 50 mₑ.", "The permittivities are PBEsol's, with its gap widened by 0.48 eV, as much as HSE06 widens it between PBEsol's edges. 1/ε∞ − 1/ε₀, together with the polar phonons' energy, sets how strongly those of long wavelength scatter. At shorter wavelengths the scattering keeps more of PBEsol's own screening.", "The Seebeck coefficient and the power factor are from a model with these carriers alone, in which the conductivity is a power of the energy, fitted to the Boltzmann equation's solution. The power factor is the highest within the doping that the model covers, at about 7 × 10¹⁹ per cm³. The model leaves out scattering by dopants, screening by their carriers, and phonon drag. In our tests on 19 samples of seven crystals, within the doping that it covers, it gave 0.3 to 1.4 times the measured Seebeck coefficients, and typically 0.8 times. It gave 1.2 to 6 times four measured power factors. With a third as many wavevectors the power factor is 11% higher.", "With PBEsol's own bands (conductivity mass 0.65 mₑ) and electronic permittivity (11.6), the mobility would be about 0.75 times as high. With a third as many wavevectors for the carriers, the mobility is 7% higher. That is for the mean. The coarser mesh gives 280 in the basal plane and 0.054 along c.", "The remaining notes are on the crystal's structure and ground state.", "At its size, the gap in r²SCAN is typically 20 to 40% too narrow, by our tests, and can be under half the real one."]}, "run_times": {"this_property": ["ABINIT, PBEsol search for band valleys with its ground state (8 atoms, bands with spin–orbit coupling): 20 min on 32 vCPUs (AMD EPYC).", "ABINIT, PBEsol DFPT electron–phonon coupling with its ground state and iterative Boltzmann mobilities (8 atoms, 72-point q-mesh, k-meshes up to 84×84×8 near the band edge, bands with spin–orbit coupling): 3.4 h on 60 vCPUs (AMD EPYC)."]}}